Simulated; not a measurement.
{"formula": "RaMnO2Br", "space_group": "Cmcm", "property": "band gap", "method": {"name": "HSE06, without phonons or spin–orbit coupling, but for the values that name the coupling", "program": "dft", "known_error": "In our tests on 44 magnetic insulators of 3d metals, HSE06 missed the measured gap, mostly an edge of absorption, by 0.7 eV on average, and was usually too wide."}, "notes": ["Excitations within a partly filled d shell can absorb light far below this gap.", "That is with the moments along c, and is only an estimate, since a magnet's band edges may be other states in the two methods.", "Coordinates of k are in the reciprocal axes of the conventional cell.", "The remaining notes are on the crystal's structure and ground state.", "Nearly all the compounds of Ra from which the hull is built are copies of like elements' compounds, so a missing competing phase is likelier than usual.", "r²SCAN+U can choose the wrong magnetic order, or give one to a crystal that really has none."], "structure": {"cell": {"a": 6.149, "b": 13.835, "c": 5.544}, "sites": [["Ra", "4c", 0, 0.1188, 0.25], ["Mn", "4c", 0, 0.4956, 0.25], ["O", "8e", 0.2908, 0, 0], ["Br", "4c", 0, 0.7323, 0.25]], "relaxed_in": "r²SCAN+U (U = 1.7 eV on Mn)", "starting_structure": "a guess, made by putting other elements into another crystal's structure, with its cell estimated from like compounds, by learned potentials and a fit to DFT's volumes"}, "values": {"band_gap_eV": 4.6, "gap_type": "indirect", "valence_top_at": "zone-boundary point k = (0, 1, 0.5)", "conduction_bottom_at": "Γ", "least_direct_gap_eV": 4.67, "least_direct_gap_at": "Γ", "band_gap_with_spin_orbit_eV": 4.59, "sizes_of_the_largest_moments_within_atomic_spheres_μB": {"Mn": 3.23}}, "ground_state": {"method": "r²SCAN+U", "program": "dft", "energy_above_hull_meV_per_atom": 0, "band_gap_eV": 3.36, "band_gap_with_spin_orbit_eV": 3.35, "magnetic_order": "antiferromagnetic"}, "notes_on_the_results": {"notes": ["The gap with spin–orbit coupling is HSE06's, less the 0.01 eV that the coupling takes from the gap in r²SCAN+U on this structure."]}, "run_times": {"this_property": ["HSE06 single point with band energies (10 atoms, 32 k-points, bands at 5 k-points, spin-polarised): 17 s on 16 vCPUs (AMD EPYC)."]}}